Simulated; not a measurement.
{"formula": "Rb2AcReN4", "space_group": "Pmn2_1", "property": "electric field gradients and quadrupole couplings", "method": {"name": "r²SCAN", "program": "dft", "known_error": "In our tests on 74 crystals, 83 quadrupole couplings of various elements lay typically 10% from the measured ones, and within 25% four times in five, though small ones can be far off."}, "notes": ["The gradients are for atoms at rest. Vzz is the tensor's principal value of largest size. A coupling is the size of eQVzz/h, for the isotope's tabulated quadrupole moment Q (Stone, IAEA, INDC(NDS)-0833, 2021). A site's number counts its element's sites in the structure's order. The gradients are calculated with harder PAW data than usual, which can change the gradients at elements other than Re by about a tenth.", "Spin–orbit coupling is left out, which can move the gradients at and beside Re. In our tests it moved some heavy elements' by next to nothing, and Bi's in Bi₂Se₃ by over half.", "The remaining notes are on the crystal's structure and ground state.", "The gap in r²SCAN is typically 20 to 30% too narrow, by our tests."], "caution": "Some of these results are doubtful; see the notes after them.", "structure": {"cell": {"a": 7.215, "b": 8.221, "c": 5.908}, "sites": [["Rb", "4b", 0.2314, 0.1347, 0], ["Ac", "2a", 0, 0.4054, 0.4782], ["Re", "2a", 0, 0.6692, 0.9526], ["N", "2a", 0, 0.4556, 0.0392], ["N", "2a", 0, 0.6683, 0.6483], ["N", "4b", 0.2137, 0.7722, 0.038]], "relaxed_in": "r²SCAN", "starting_structure": "a calculated one from the Alexandria database"}, "values": {"sites": {"Rb": {"Vzz_1e21_V_per_m2": 8.3, "asymmetry": 0.94, "isotope": "87Rb", "quadrupole_coupling_size_MHz": 26.8, "highest_NQR_line_MHz": 15.3}, "Ac": {"Vzz_1e21_V_per_m2": 13.2, "asymmetry": 0.45}, "Re": {"Vzz_1e21_V_per_m2": 14.3, "asymmetry": 0.81, "Vzz_axis": "along c (towards a neighbouring N)", "isotope": "187Re", "quadrupole_coupling_size_MHz": 670, "highest_NQR_line_MHz": 183}, "N1": {"Vzz_1e21_V_per_m2": -1.51, "asymmetry": 0.27, "isotope": "14N", "quadrupole_coupling_size_MHz": 0.745, "highest_NQR_line_MHz": 0.609}, "N2": {"Vzz_1e21_V_per_m2": 0.23, "asymmetry": 0.86, "isotope": "14N", "quadrupole_coupling_size_MHz": 0.113, "highest_NQR_line_MHz": 0.109}, "N3": {"Vzz_1e21_V_per_m2": 1.03, "asymmetry": 0.18, "isotope": "14N", "quadrupole_coupling_size_MHz": 0.51, "highest_NQR_line_MHz": 0.405}}}, "ground_state": {"method": "r²SCAN", "program": "dft", "energy_above_hull_meV_per_atom": 13, "magnetic_order": "none"}, "notes_on_the_results": {"notes": ["By Löwdin's projections, Re's d orbitals hold 5.05 electrons, and dxy + dx²−y² − (dxz + dyz)/2 − dz² is +0.01, with z along the axis of Vzz. These counts move charge from anions to cations, so they compare only between sites with like neighbours, and to about 0.03 electron. A positive imbalance makes Vzz more positive, but uneven p orbitals, which aren't counted, often outweigh it.", "Where the asymmetry is near 1, Vzz's sign and axis say little."]}, "run_times": {"this_property": ["r²SCAN single point with electric field gradients (16 atoms, 120 k-points, 800 eV cutoff): 2.3 min on 4 vCPUs (Intel Xeon).", "r²SCAN single point (16 atoms, 120 k-points): 53 s on 4 vCPUs (Intel Xeon).", "Together these used 13 vCPU-minutes."]}}